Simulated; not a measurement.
{"formula": "Pd2MnIn", "space_group": "Fm-3m", "property": "relaxed structure and formation energy", "method": {"name": "r²SCAN", "program": "dft", "known_error": "On magnetic metals in our tests, it missed measured formation enthalpies by 0.08 eV per atom and volumes by 2% on average."}, "notes": ["A learned potential took the relaxation's first steps, and DFT finished it. No distortion of lower symmetry was looked for, except any that an order of spins or orbitals brings, so the crystal may be unstable against one.", "The hull is built from a list of measured and predicted phases of these elements, in the same method. Most of those were relaxed by a learned potential and then loosely by DFT, which in a few left the potential's cell as it was.", "In our tests the cohesive energies of 22 transition metals missed by 0.4 eV per atom on average, and a compound carries its elements' errors in proportion.", "The states at the Fermi level are averaged over about 0.1 eV.", "Our list of phases has no other structure of this formula, so none was compared.", "r²SCAN can give a metal moments that are too large, or that the real one lacks, and can choose the wrong order."], "caution": "Some of these results are doubtful; see the notes after them.", "values": {"formation_energy_eV_per_atom": -0.563, "energy_above_hull_meV_per_atom": 0, "cohesive_energy_eV_per_atom": 4.02, "band_gap_eV": 0.0, "states_at_fermi_level_per_eV_per_atom": 0.41, "unenhanced_sommerfeld_coefficient_mJ_per_K2_per_mol_of_atoms": 0.96, "density_g_per_cm3": 9.8, "volume_Å3_per_atom": 16.2, "magnetic_order": "ferromagnetic", "kind_of_order_is_decided_in_this_method": false, "net_moment_μB_per_formula_unit": 4.44, "dimensions_of_bonding": 3, "is_polar": false, "nearest_neighbours_Å": {"Pd–In": 2.76, "Pd–Mn": 2.76}, "neighbours": {"Pd": "4 Mn at 2.76 Å, 4 In at 2.76 Å and 6 Pd at 3.19 Å", "Mn": "8 Pd at 2.76 Å and 6 In at 3.19 Å", "In": "8 Pd at 2.76 Å and 6 Mn at 3.19 Å"}, "lowest_mixture_of_other_formulas": [{"formula": "MnPd", "space_group": "P4/mmm", "share_of_atoms": 0.5, "formation_energy_eV_per_atom": -0.544, "structure_is_from": "the Materials Project"}, {"formula": "Pd13In9", "space_group": "P-3m1", "share_of_atoms": 0.262, "formation_energy_eV_per_atom": -0.588, "structure_is_by_analogy": true}, {"formula": "Pd2In3", "space_group": "P-3m1", "share_of_atoms": 0.238, "formation_energy_eV_per_atom": -0.556, "structure_is_from": "the Materials Project"}], "energy_above_that_mixture_meV_per_atom": -4}, "structure": {"cell": {"a": 6.376}, "sites": [["Pd", "8c", 0.25, 0.25, 0.25], ["Mn", "4a", 0, 0, 0], ["In", "4b", 0.5, 0.5, 0.5]], "relaxed_in": "r²SCAN", "before_relaxation": {"source": "a calculated one from the Materials Project", "space_group": "Fm-3m", "cell": {"a": 6.382}, "sites": [["Pd", "8c", 0.25, 0.25, 0.25], ["Mn", "4a", 0, 0, 0], ["In", "4b", 0.5, 0.5, 0.5]]}}, "measured": ["The measured magnetic order is antiferromagnetic, with ferromagnetic (111) planes that alternate in direction, by neutron diffraction, on a chemically ordered alloy, at low temperature (Webster and Tebble, Philosophical Magazine, 1967).", "The measured ordered moment of its Mn atoms is 4.3 μB, by neutron diffraction (Webster and Tebble, Philosophical Magazine, 1967).", "The measured Néel temperature is 142 K, on a chemically ordered alloy (Webster and Tebble, Philosophical Magazine, 1967).", "A real order can be non-collinear, or repeat over a longer distance than any of the few arrangements that are calculated.", "An ordered moment that is measured by neutrons includes the orbital part, and in an antiferromagnet is lowered by zero-point fluctuations of the spins, while a calculated one is the spin within a sphere."], "notes_on_the_results": {"notes": ["The formation energy is relative to fcc Pd (ferromagnetic in r²SCAN, unlike the real metal; the moments lower it by about 10 meV per atom), antiferromagnetic δ-Mn (lower in r²SCAN than its usual form) and tetragonal In.", "The relaxed crystal is itself among the listed phases, one from the Materials Project, and the Materials Project or the COD lists a sample in its space group.", "The magnetic order is undecided, since the lowest states are too close to rank with confidence."]}, "run_times": {"relaxation_and_ground_state": ["r²SCAN single point, 6 runs (spin-polarised): from 4 s (4 atoms, 5×5×5 k-mesh) to 21 s (8 atoms, 432 k-points, light settings) on 4 vCPUs, summing to 65 s.", "r²SCAN single point, 4 runs (spin-polarised): from 14 s (8 atoms, 1,728 k-points) to 38 s (16 atoms, 256 k-points, light settings) on 16 vCPUs, summing to 92 s.", "r²SCAN relaxation (4 atoms, 8×8×8 k-mesh, spin-polarised, 4 steps): 42 s on 4 vCPUs (Intel Xeon).", "r²SCAN relaxation, 3 runs (spin-polarised): from 14 s (4 atoms, 3,456 k-points, 4 steps) to 99 s (16 atoms, 864 k-points, 6 steps) on 16 vCPUs (AMD EPYC), summing to 2.2 min.", "r²SCAN single point with band energies (4 atoms, 3,456 k-points, bands at 132 k-points, spin-polarised): 48 s on 4 vCPUs (Intel Xeon).", "Together these used 70 vCPU-minutes."]}}